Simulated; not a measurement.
{"formula": "Zr6CoGe2", "space_group": "P-62m", "property": "orbital make-up of the electronic states", "method": {"name": "r²SCAN, with Löwdin's projections of the states", "program": "our DFT code", "known_error": "In our tests on 61 crystals, our DFT code and VASP agreed within 0.05 eV on a centre and 1 point on a share nine times in ten, but another choice of orbitals often changes a share by 10 to 60% of itself, and typically moves a centre by 0.1 eV, or by 0.3 for an early metal's d and 0.7 for a metal's p."}, "notes": ["Our DFT code projects the states on free atoms' orbitals, made orthogonal by Löwdin's method, and our own script averages over energy, so counts and shares are approximate.", "A shell's centre is the mean energy of the middle 80% of its filled states, over all its element's atoms, and its marks are the means around their 10% and 90% points. Its count includes its share of the bonds, so a formally empty shell has one too.", "Energies are from the Fermi level, and states are counted down to −12 eV, or −17 for Zr 4d, Ge 4s and Ge 4p. A shell may have gaps between its marks, so its centre is a mean and needn't be a level. Weight in a distant band can pull a mark far out, and the centre too.", "Densities of states are of both spins, and are converged to about 5%, except beside narrow peaks and in dips. Those at the Fermi level are averaged over about 0.1 eV, so beside a steep edge they take in its tail.", "The rest of the states lies in shells that aren't named, such as most elements' outer s, or in no orbital, as between the atoms. Most metals' empty p shells aren't projected on, so their neighbours' counts and shares take in part of that weight.", "The remaining notes are on the crystal's structure and ground state.", "r²SCAN puts the magnetic metals Cr, Fe and Co too low in energy beside many of their compounds, so one that has been made can seem unstable, most of all where that element is among its competing phases."], "caution": "The crystal's structure or ground state is in some doubt; see the notes after the results.", "values": {"filled_shells": {"Zr 4d": {"electrons_per_atom": 3.1, "centre_eV": -1.59, "lower_mark_eV": -4.0, "upper_mark_eV": -0.2}, "Co 3d": {"electrons_per_atom": 7.8, "centre_eV": -2.0, "lower_mark_eV": -2.8, "upper_mark_eV": -0.8}, "Ge 4s": {"electrons_per_atom": 1.4, "centre_eV": -8.71, "lower_mark_eV": -9.4, "upper_mark_eV": -6.3}, "Ge 4p": {"electrons_per_atom": 3.1, "centre_eV": -2.6, "lower_mark_eV": -4.1, "upper_mark_eV": -0.9}}, "states_at_the_fermi_level_per_eV_per_atom": 1.13, "mean_states_per_eV_per_atom_in_ranges_from_the_fermi_level": {"−1.5 to 0 eV": 1.02, "−0.3 to 0 eV": 1.2, "0 to 0.3 eV": 0.88, "0 to 1.5 eV": 0.64}, "shares_at_the_fermi_level_percent": {"Zr 4d": 72, "Co 3d": 10, "Ge 4p": 6, "the rest": 12}, "states_at_the_fermi_level_per_eV_per_atom_of_its_element": {"Zr 4d": 1.22, "Co 3d": 0.99, "Ge 4s": 0.014, "Ge 4p": 0.29}}, "structure": {"cell": {"a": 7.562, "c": 3.558}, "sites": [["Zr", "3f", 0.4113, 0, 0], ["Zr", "3g", 0.753, 0, 0.5], ["Co", "1a", 0, 0, 0], ["Ge", "2d", "1/3", "2/3", 0.5]], "relaxed_in": "r²SCAN", "starting_structure": "a calculated one from the Alexandria database"}, "ground_state": {"method": "r²SCAN", "program": "our DFT code", "energy_above_hull_meV_per_atom": 47, "magnetic_order": "ferromagnetic"}, "notes_on_the_results": {"notes": ["Within 1.5 eV of the Fermi level the density of states, per eV and atom and averaged over about 0.1 eV, is highest (1.22) at −0.20 eV. It stays above half of that from −1.23 to +0.42 eV. Within 1.5 eV of the Fermi level it is lowest (0.49) at −1.35 eV.", "The remaining notes are on the crystal's structure and ground state.", "DFT often gives a metal weak moments that the real one lacks, so this one's may not be real."]}, "run_times": {"this_property": ["Our DFT code, r²SCAN single point with density of states, 2 runs (9 atoms, 1,800-point k-mesh for the density of states, spin-polarised): 63 s (360 k-points) and 1.7 min (960 k-points) on 16 vCPUs (AMD EPYC)."]}}